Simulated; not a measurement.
{"formula": "MoCo3", "space_group": "P6_3/mmc", "property": "phonon-limited electrical resistivity", "method": {"name": "An attempt at harmonic phonons and their coupling to the electrons by linear response in r²SCAN, without spin–orbit coupling, and then at the Boltzmann equation, whose result our own script scales to the converged plasma energy", "program": "dft", "known_error": "In our tests it gave 0.35 to 1.6 times the measured resistivities of 37 compounds, and typically 0.85 times."}, "notes": ["Spin fluctuations are left out, and if they are strong here they would add to the resistivity.", "The remaining notes are on the crystal's structure and ground state.", "r²SCAN puts the magnetic metals Cr, Fe and Co too low in energy beside many of their compounds, so one that has been made can seem unstable, most of all where that element is among its competing phases.", "A non-collinear magnetic order, of which none was calculated, may be lower.", "r²SCAN can give a metal moments that are too large, or that the real one lacks, and can choose the wrong order."], "caution": "Some of these results are doubtful; see the notes after them.", "values": {"resistivity_300K_microohm_cm": null}, "structure": {"cell": {"a": 5.076, "c": 4.132}, "sites": [["Mo", "2c", "1/3", "2/3", 0.25], ["Co", "6h", 0.8374, 0.6748, 0.25]], "relaxed_in": "r²SCAN", "starting_structure": "a measured one from the Crystallography Open Database"}, "ground_state": {"method": "r²SCAN", "program": "dft", "energy_above_hull_meV_per_atom": 102, "magnetic_order": "antiferromagnetic"}, "notes_on_the_results": {"notes": ["No value is given. The ground state has moments, which a run in PBEsol didn't keep, and this calculation is of the crystal without them.", "The run's numbers follow all the same. They may be far off.", "The DFT code relaxed the crystal again in r²SCAN, where its volume is 3.2% smaller. Linear response gave its harmonic phonons and their coupling to the electrons, on a mesh that stands for a supercell 12 Å wide. The electrons' smearing of 0.4 eV, with which the phonons were calculated, can hide a weak charge-density wave. For the sums over the Fermi surface, the phonons and their coupling were interpolated onto a much denser mesh.", "By the Boltzmann equation, phonons give a perfect crystal 22.3 μΩ cm at 300 K, as the inverse of its mean conductivity. It is 28.9 in the plane of a and b, and 15.3 along c.", "Carriers, in r²SCAN: a plasma energy of 3.72 eV, 1.10 states per eV per atom at the Fermi level, and a root mean square speed of 0.23 × 10⁶ m/s. The plasma energy is a root mean square over directions. It is 3.32 in the plane of a and b, and 4.42 along c. The density of states is averaged over much less than 0.1 eV, and a mean over that range differs from it.", "Scattering: λ = 0.28, and λ_tr = 0.30 with each collision counted by how much it turns the current. Half of λ_tr comes from phonons under 27.4 meV. The lifetime, by Drude's formula, is 15.8 fs.", "In μΩ cm, the resistivity is 1207 λ_tr over the square of the plasma energy in eV, times 0.91 for how fully 300 K excites the phonons, and times 0.93 for the rest: the current favours the states that scatter least, and the bands change within kT of the Fermi level. With only the temperature and the phonons' excitation changed, as in Ziman's formula, it rises by 0.396% per K at 300 K, and falls to 1.95 μΩ cm at 77 K, where that formula errs high. Half of the resistivity at 77 K comes from phonons under 24.4 meV.", "The mean free path, weighted by the current, is 5.93 nm. A square wire 8 nm wide along c, the best of three directions at right angles, would have 19.1 μΩ cm, if its walls scatter every electron diffusely. Wires in other directions may differ: in our two tests on cubic metals, they gave up to 7% more in NiAl, and about twice as much in ReO₃.", "By Drude's formula, the resistivity is scaled from the plasma energy on the Fermi surface's mesh to the converged one. The mean free path isn't scaled, and its change with the mesh isn't given. With an eighth of the points on the mesh for the Fermi surface, the resistivity comes out within 1%, and changes by up to 2% along single directions, and the wire's differs by 3%. The full mesh's density of states is within 3% of the converged one. The phonons' own mesh wasn't refined. The phonons were calculated directly at none of the wavevectors that would double the primitive cell, so an instability there could be missed.", "The remaining notes are on the crystal's structure and ground state.", "In its magnetic order, a distortion strains the crystal by up to 0.9% and shifts atoms by up to 0.02 Å, which is averaged out in the structure that is given."]}, "run_times": {"this_property": ["r²SCAN single point, 2 runs (8 atoms): 5 s (150 k-points) and 11 s (1,200 k-points) on 4 vCPUs (Intel Xeon).", "r²SCAN relaxation (8 atoms, 576 k-points, 6 steps): 25 s on 4 vCPUs (Intel Xeon).", "r²SCAN DFPT electron–phonon coupling with its ground state, Boltzmann resistivity and Eliashberg equations (8 atoms, 9×9×9 k-mesh, 3×3×3 q-mesh, 20×20×20 fine k- and q-mesh): 11 min on 60 vCPUs (Intel Xeon).", "Together these used 11 vCPU-hours."]}}